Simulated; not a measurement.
{"formula": "SrPdZn2Si", "space_group": "Imm2", "property": "relaxed structure and formation energy", "method": {"name": "r²SCAN", "program": "dft", "known_error": "On alloys and other crystals with few anions or none in our tests, it missed measured formation enthalpies by 0.05 eV per atom and volumes by 1.5% on average. Its competing phases and elements may have used any of our builds. Put on one zero, their energies agreed within 0.13 meV per atom in nine of ten, but about one magnetic run in fifty ended in another state."}, "notes": ["A learned potential took the relaxation's first steps, and DFT finished it. No distortion of lower symmetry was looked for, except any that an order of spins or orbitals brings, so the crystal may be unstable against one.", "The hull is built from a list of measured and predicted phases of these elements, in the same method. Most of those were relaxed by a learned potential and then loosely by DFT, which in a few left the potential's cell as it was.", "In our tests the cohesive energies of 22 transition metals missed by 0.4 eV per atom on average, and a compound carries its elements' errors in proportion.", "The states at the Fermi level are averaged over about 0.1 eV.", "A label such as Zn1 counts that element's sites, in the structure's order.", "Our list of phases has no other structure of this formula, so none was compared."], "structure": {"cell": {"a": 4.338, "b": 4.39, "c": 10.114}, "sites": [["Sr", "2a", 0, 0, 0], ["Pd", "2b", 0, 0.5, 0.2617], ["Zn", "2a", 0, 0, 0.619], ["Zn", "2b", 0, 0.5, 0.7523], ["Si", "2a", 0, 0, 0.3696]], "relaxed_in": "r²SCAN", "before_relaxation": {"source": "a calculated one from the Alexandria database", "space_group": "Imm2", "cell": {"a": 4.372, "b": 4.406, "c": 10.249}, "sites": [["Sr", "2a", 0, 0, 0], ["Pd", "2b", 0, 0.5, 0.263], ["Zn", "2a", 0, 0, 0.6172], ["Zn", "2b", 0, 0.5, 0.7514], ["Si", "2a", 0, 0, 0.3698]]}}, "values": {"formation_energy_eV_per_atom": -0.49, "energy_above_hull_meV_per_atom": 60, "cohesive_energy_eV_per_atom": 3.19, "band_gap_eV": 0.0, "states_at_fermi_level_per_eV_per_atom": 0.42, "unenhanced_sommerfeld_coefficient_mJ_per_K2_per_mol_of_atoms": 0.98, "density_g_per_cm3": 6.08, "volume_Å3_per_atom": 19.26, "magnetic_order": "none", "dimensions_of_bonding": 3, "is_polar": true, "nearest_neighbours_Å": {"Pd–Si": 2.45, "Zn–Si": 2.47, "Sr–Pd": 3.24}, "neighbours": {"Sr": "4 Pd (2 at 3.24 and 2 at 3.44 Å), 8 Zn (4 at 3.31, 2 at 3.33 and 2 at 3.35 Å) and 4 Si at 3.36 Å [1 more Si at 3.74 Å]", "Pd": "2 Si at 2.45 Å, 6 Zn (2 at 2.61 and 4 at 3.09 Å) and 4 Sr (2 at 3.24 and 2 at 3.44 Å)", "Zn1": "1 Si at 2.52 Å, 2 Zn at 2.58 Å, 2 Pd at 2.61 Å and 4 Sr at 3.31 Å", "Zn2": "2 Si at 2.47 Å, 2 Zn at 2.58 Å, 4 Pd at 3.09 Å and 4 Sr (2 at 3.33 and 2 at 3.35 Å)", "Si": "2 Pd at 2.45 Å, 3 Zn (2 at 2.47 and 1 at 2.52 Å) and 4 Sr at 3.36 Å [1 more Sr at 3.74 Å]"}, "lowest_mixture_of_other_formulas": [{"formula": "SrZnSi", "space_group": "P6_3/mmc", "share_of_atoms": 0.6, "formation_energy_eV_per_atom": -0.519, "structure_is_from": "the Materials Project"}, {"formula": "PdZn", "space_group": "P4/mmm", "share_of_atoms": 0.4, "formation_energy_eV_per_atom": -0.596, "structure_is_from": "the Materials Project"}], "energy_above_that_mixture_meV_per_atom": 60}, "notes_on_the_results": {"notes": ["The formation energy is relative to fcc Sr (ferromagnetic in r²SCAN, unlike the real metal; the moments lower that metal by about 8 meV per Sr atom), fcc Pd (ferromagnetic in r²SCAN, unlike the real metal; the moments lower that metal by about 10 meV per Pd atom), hcp Zn and diamond Si.", "No lower state came from starting with parallel spins."]}, "run_times": {"relaxation_and_ground_state": ["The learned potential PET-MAD, first guess at the structure, which DFT may not use (5 atoms): 16 s on 4 vCPUs (AMD EPYC).", "r²SCAN single point, 5 runs (5 atoms): from 9 s (120 k-points, spin-polarised) to 21 s (960 k-points) on 4 vCPUs (AMD EPYC), summing to 67 s.", "r²SCAN relaxation (5 atoms, 432 k-points, 6 steps): 22 s on 4 vCPUs (AMD EPYC).", "r²SCAN single point with band energies (5 atoms, 480 k-points, bands at 348 k-points): 22 s on 4 vCPUs (AMD EPYC).", "Together these used 8.5 vCPU-minutes."]}}